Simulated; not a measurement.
{"material": "GaN with Sc on 16.7% of the cation sites, as a (0001) film at +3% biaxial strain", "wanted": "its permittivity, stiffness and piezoelectric constants", "series": ["GaN with n Sc on cation sites, in a cell of 48 formula units, as a film at +3% strain: the number n changes", "GaN with 8 Sc on cation sites, in a cell of 48 formula units, as a film: the strain changes", "GaN with 8 X on cation sites, in a cell of 48 formula units, as a film at +3% strain: the element X changes"], "method": "Plane-wave PAW DFT in our DFT code, at 0 K, in a neutral periodic cell of 48 formula units, Ga40Sc8N48, with a smooth cutoff centred at 570 eV (510 in HSE06). Structures were searched with the learned potential PET-MAD, and relaxed on the forces of r²SCAN+rVV10. The cations are in one fixed quasi-random arrangement. The film is a bulk cell with no surfaces, whose plane is held at this strain from the same composition's stress-free wurtzite phase (positive is tensile). Its height is free. Values in r²SCAN, PBEsol and LDA are each relaxed again in that functional, on its own lattice. Gaps are between the last filled and the first empty level on four k-points that include Γ, after a search for lower electronic states, and HSE06's are on the r²SCAN+rVV10 structures. Optical permittivities and Born charges are by perturbation theory, on k-points that our DFT code refines. The ions' harmonic response, the stiffness and the Berry phases are by finite differences on a shifted 2×2×2 k-mesh.", "definitions": "Permittivities are relative and at fixed strain, stiffnesses are at fixed field, and piezoelectric constants are the proper ones. All are those of one domain, with no part from moving walls, hopping defects or a change of phase. Axis 3 is c, from a cation to the anion that it bonds along c, and the tensors are averaged about it. d33f = e33/C33 and e31f = e31 − e33·C13/C33 are a clamped film's, kt² = e33²/(e33² + ε₀·ε33·C33), and the sound speed is the longitudinal one at open circuit. Stiffnesses are the slopes of the stress in the strained state, and C13 is that of σ3. The effective polar frequency is that at which one vibration with all the Born charges' strength would give the ions' part of the permittivity. The shifts are means along axis 3, for a field or a strain along it, and linearity is tested only there. Coordinations are Hoppe's effective ones.", "known_errors": ["Mean errors of r²SCAN+rVV10 against measurements at room temperature, with marks that were set beforehand: undoped wurtzites' stiffness, 5% on 15 values (mark 10%); undoped wurtzites' piezoelectric constants, 17% on 6 values (mark 20%); undoped wurtzites' static permittivity, 8% on 5 values (mark 15%); d33 in wurtzite alloys other than AlScN, 57% on 4 values (mark 30%), which misses; their gain in d33, 37% on 6 changes with doping (mark 50%); wurtzites' optical permittivity, 12% on 11 values (mark 10%) and 37% on 5 changes with doping (mark 50%), which misses.", "For GaN alone, the sizes were off by these amounts: static permittivity +0 to +1% (2 values); stiffness −2 to +5% (5 values); optical permittivity +1% (1 value).", "Most alloys' measured values are films' or resonators', and laboratories differ by up to about half, so that error may not all be the method's. Strained films, GaN's piezoelectric constants and hosts other than AlN, GaN and ZnO weren't checked against measurements.", "Against denser k-meshes, in three alloys, the semilocal permittivities, stiffnesses and e33 moved by 0.2% at most, and the shears' e by under 2%.", "In 8 polar cells VASP, along our DFT code's patterns of shifts, differed on average by 12.6% in the ions' part of ε33, 1.2% in e33 and 0.3% in C33.", "In 12 nitride alloys, the standard deviation between two or three quasi-random arrangements was 0 to 8% in e33, 1 to 12% in d33f and 0 to 5% in ε33."], "phases": {"wurtzite": {"static_permittivity_33": {"r²SCAN+rVV10": 12.96, "r²SCAN": 12.97, "PBEsol": 13.76, "LDA": 13.34}, "static_permittivity_11": {"r²SCAN+rVV10": 11.01, "r²SCAN": 11.12, "PBEsol": 11.64, "LDA": 11.22}, "optical_permittivity_33": {"r²SCAN+rVV10": 5.84, "r²SCAN": 5.83, "PBEsol": 6.4, "LDA": 6.22}, "optical_permittivity_11": {"r²SCAN+rVV10": 5.8, "r²SCAN": 5.8, "PBEsol": 6.3, "LDA": 6.15}, "e33_C_per_m2": {"r²SCAN+rVV10": 1.91, "r²SCAN": 1.82, "PBEsol": 1.88, "LDA": 1.99}, "e31_C_per_m2": {"r²SCAN+rVV10": -0.27, "r²SCAN": -0.22, "PBEsol": -0.26, "LDA": -0.3}, "e15_C_per_m2": {"r²SCAN+rVV10": -0.12, "r²SCAN": -0.1, "PBEsol": -0.12, "LDA": -0.15}, "d33f_pm_per_V": {"r²SCAN+rVV10": 7.7, "r²SCAN": 7.31, "PBEsol": 8.04, "LDA": 8.04}, "e31f_C_per_m2": {"r²SCAN+rVV10": -1.06, "r²SCAN": -0.95, "PBEsol": -1.04, "LDA": -1.15}, "thickness_coupling_kt2_percent": {"r²SCAN+rVV10": 11.4, "r²SCAN": 10.4, "PBEsol": 11.1, "LDA": 11.9}, "C33_GPa": {"r²SCAN+rVV10": 248, "r²SCAN": 249, "PBEsol": 234, "LDA": 248}, "C11_GPa": {"r²SCAN+rVV10": 279, "r²SCAN": 276, "PBEsol": 264, "LDA": 282}, "C12_GPa": {"r²SCAN+rVV10": 106, "r²SCAN": 101, "PBEsol": 99, "LDA": 109}, "C13_GPa": {"r²SCAN+rVV10": 103, "r²SCAN": 99, "PBEsol": 97, "LDA": 106}, "C44_GPa": {"r²SCAN+rVV10": 94, "r²SCAN": 94, "PBEsol": 87, "LDA": 92}, "sound_speed_along_c_km_per_s": {"r²SCAN+rVV10": 7.19, "r²SCAN": 7.18, "PBEsol": 6.99, "LDA": 7.12}, "gap_eV": {"r²SCAN+rVV10": 2.25, "r²SCAN": 2.25, "PBEsol": 1.82, "LDA": 2.03, "HSE06": 3.08}, "lattice_constants_A": {"r²SCAN+rVV10": [3.332, 5.077], "r²SCAN": [3.339, 5.092], "PBEsol": [3.335, 5.083], "LDA": [3.304, 5.034]}, "what_explains_them_in_r²SCAN+rVV10": {"c_over_a": 1.524, "mean_u": 0.3909, "least_and_most_buckling_of_a_column_A": [0.39, 0.59], "volume_per_cation_site_A3": 24.41, "density_g_per_cm3": 5.416, "by_element": {"Ga": {"coordination": 4.0, "bond_A": 1.978, "bader_charge_e": 1.64, "born_charge_11_33_e": [2.71, 2.81], "shift_against_N_pm_per_MV_per_cm": 0.28, "shift_against_N_pm_per_percent_of_strain": 1.08}, "Sc": {"coordination": 4.0, "bond_A": 2.101, "bader_charge_e": 1.92, "born_charge_11_33_e": [2.96, 3.44], "shift_against_N_pm_per_MV_per_cm": 0.51, "shift_against_N_pm_per_percent_of_strain": 2.7}, "N": {"coordination": 3.9, "bond_A": 1.993, "bader_charge_e": -1.69, "born_charge_11_33_e": [-2.75, -2.91]}}, "mean_stress_in_the_plane_GPa": 10.0, "effective_polar_frequency_11_33_per_cm": [507, 460], "ions'_part_of_the_permittivity_33": {"linear": 7.12, "between fields of ±1 MV/cm": 7.12}, "with_the_ions_clamped": {"e33_C_per_m2": -0.74, "C33_GPa": 369}, "ions'_part_of_e33_C_per_m2": {"linear": 2.65, "between strains of ±0.5%": 2.65}}}}, "changes": {"from": "GaN with Sc on 16.7% of the cation sites, as a (0001) film at 0% biaxial strain", "the wurtzite phase's static permittivity along c": {"r²SCAN+rVV10": 1.26, "r²SCAN": 1.19, "PBEsol": 1.39, "LDA": 1.4, "methods_agree_on_the_sign": "yes"}, "the wurtzite phase's e33, in C/m²": {"r²SCAN+rVV10": 0.7, "r²SCAN": 0.69, "PBEsol": 0.72, "LDA": 0.75, "methods_agree_on_the_sign": "yes"}, "the wurtzite phase's d33 with its plane clamped, in pm/V": {"r²SCAN+rVV10": 3.81, "r²SCAN": 3.64, "PBEsol": 4.1, "LDA": 4.06, "methods_agree_on_the_sign": "yes"}, "the wurtzite phase's thickness coupling kt², in %": {"r²SCAN+rVV10": 7.1, "r²SCAN": 6.6, "PBEsol": 7.1, "LDA": 7.4, "methods_agree_on_the_sign": "yes"}, "the wurtzite phase's C33, in GPa": {"r²SCAN+rVV10": -62, "r²SCAN": -60, "PBEsol": -60, "LDA": -64, "methods_agree_on_the_sign": "yes"}}, "r²SCAN+rVV10_structure_of_the_wurtzite_phase": {"cell_A": [[9.996, 0.0, 0.0], [0.0, 11.542, 0.0], [0.0, 0.0, 10.153]], "fractional_positions": {"Ga": "0.0020 0.0005 0.0012; 0.1651 0.2483 0.0002; 0.9993 0.1638 0.2518; 0.1621 0.4115 0.2510; 0.9956 0.0001 0.5019; 0.1615 0.2497 0.5024; 0.9986 0.1671 0.7510; 0.1641 0.4138 0.7512; 0.0052 0.5025 0.0003; 0.1617 0.7534 0.0009; 0.0025 0.6707 0.2525; 0.1597 0.9197 0.2510; 0.9959 0.4985 0.5029; 0.1597 0.7536 0.5020; 0.9979 0.6673 0.7500; 0.1627 0.9202 0.7518; 0.3299 0.9998 0.0046; 0.4994 0.2513 0.0021; 0.3311 0.1708 0.2501; 0.5027 0.4078 0.2551; 0.5035 0.2452 0.5010; 0.3317 0.1622 0.7521; 0.3321 0.4942 0.0081; 0.4977 0.7523 0.9997; 0.5043 0.9218 0.2520; 0.5067 0.7522 0.5025; 0.4982 0.9179 0.7498; 0.8344 0.2494 0.0005; 0.6683 0.1620 0.2521; 0.6719 0.9985 0.5048; 0.8336 0.2501 0.5021; 0.6686 0.1671 0.7504; 0.8372 0.4183 0.7548; 0.6628 0.4985 0.9995; 0.8409 0.7503 0.0015; 0.8363 0.9189 0.2518; 0.6744 0.5006 0.5040; 0.8340 0.7498 0.5018; 0.6732 0.6704 0.7537; 0.8390 0.9150 0.7509", "Sc": "0.3321 0.0007 0.4894; 0.5010 0.4129 0.7406; 0.3301 0.6717 0.2391; 0.3292 0.4975 0.4847; 0.3303 0.6682 0.7466; 0.6677 0.0000 0.9897; 0.8356 0.4143 0.2412; 0.6679 0.6695 0.2420", "N": "0.9992 0.0025 0.1932; 0.1628 0.2478 0.1925; 0.9977 0.1647 0.4450; 0.1504 0.4101 0.4423; 0.9987 0.0030 0.6942; 0.1652 0.2476 0.6956; 0.9994 0.1662 0.9432; 0.1670 0.4144 0.9451; 0.0112 0.5079 0.1913; 0.1562 0.7599 0.1918; 0.9986 0.6647 0.4455; 0.1530 0.9148 0.4423; 0.0007 0.5000 0.6966; 0.1549 0.7574 0.6946; 0.0018 0.6657 0.9419; 0.1662 0.9187 0.9451; 0.3315 0.0027 0.2018; 0.5015 0.2448 0.1952; 0.3314 0.1788 0.4418; 0.5137 0.4107 0.4517; 0.3303 0.9981 0.6949; 0.4995 0.2356 0.6924; 0.3327 0.1659 0.9461; 0.4964 0.4164 0.9469; 0.3336 0.4871 0.2069; 0.4998 0.7636 0.1905; 0.3326 0.6786 0.4497; 0.5128 0.9149 0.4448; 0.3234 0.4954 0.6895; 0.5108 0.7542 0.6958; 0.3303 0.6632 0.9592; 0.4880 0.9139 0.9420; 0.6693 0.9997 0.1949; 0.8337 0.2384 0.1925; 0.6697 0.1633 0.4458; 0.8339 0.4154 0.4468; 0.6704 0.9994 0.7017; 0.8336 0.2520 0.6955; 0.6666 0.1777 0.9419; 0.8359 0.4181 0.9510; 0.6561 0.4943 0.1909; 0.8445 0.7563 0.1929; 0.6692 0.6653 0.4476; 0.8338 0.9156 0.4456; 0.6785 0.5062 0.6978; 0.8357 0.7514 0.6944; 0.6683 0.6681 0.9500; 0.8454 0.9116 0.9421"}}, "run_times": ["one phase's search with PET-MAD, and its r²SCAN+rVV10 relaxations in our DFT code (96 atoms): 117 s on 4 vCPUs (AMD EPYC).", "one phase's search with PET-MAD, and its r²SCAN+rVV10 relaxations in our DFT code (96 atoms): 120 s on 8 vCPUs (AMD EPYC).", "one phase's r²SCAN+rVV10 relaxations in our DFT code as a clamped film, with starts and steps from PET-MAD (96 atoms): 168 s on 8 vCPUs (AMD EPYC).", "r²SCAN+rVV10 relaxations and responses to fields and strains, for 1 phase, in our DFT code (96 atoms): 147 s on one H200.", "the phases relaxed again in r²SCAN, in our DFT code, with steps from PET-MAD (96 atoms): 133 s on 8 vCPUs (AMD EPYC).", "r²SCAN relaxations and responses to fields and strains, for 1 phase, in our DFT code (96 atoms): 84 s on one H200.", "the phases relaxed again in PBEsol, in our DFT code, with steps from PET-MAD (96 atoms): 72 s on 8 vCPUs (AMD EPYC).", "PBEsol relaxations and responses to fields and strains, for 1 phase, in our DFT code (96 atoms): 77 s on one H200.", "the phases relaxed again in LDA, in our DFT code, with steps from PET-MAD (96 atoms): 111 s on 8 vCPUs (AMD EPYC).", "LDA relaxations and responses to fields and strains, for 1 phase, in our DFT code (96 atoms): 67 s on one H200.", "HSE06 single points in our DFT code, with a search for lower electronic states (96 atoms): 16 s on one H200."]}